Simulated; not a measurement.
{"formula": "ZrRhIn2", "space_group": "Cmcm", "property": "relaxed structure and formation energy", "method": {"name": "r²SCAN", "program": "dft", "known_error": "On alloys and other crystals with few anions or none in our tests, it missed measured formation enthalpies by 0.05 eV per atom and volumes by 1.5% on average. Its competing phases and elements may have used any of our builds. Put on one zero, their energies agreed within 0.13 meV per atom in nine of ten, but about one magnetic run in fifty ended in another state."}, "notes": ["A learned potential took the relaxation's first steps, and DFT finished it. No distortion of lower symmetry was looked for, except any that an order of spins or orbitals brings, so the crystal may be unstable against one.", "The hull is built from a list of measured and predicted phases of these elements, in the same method. Most of those were relaxed by a learned potential and then loosely by DFT, which in a few left the potential's cell as it was.", "In our tests the cohesive energies of 22 transition metals missed by 0.4 eV per atom on average, and a compound carries its elements' errors in proportion.", "The states at the Fermi level are averaged over about 0.1 eV.", "The formation energy is relative to ω-Zr (lower in r²SCAN than its usual form), fcc Rh and tetragonal In.", "Our list of phases has no other structure of this formula, so none was compared."], "values": {"formation_energy_eV_per_atom": -0.52, "energy_above_hull_meV_per_atom": 76, "cohesive_energy_eV_per_atom": 4.5, "band_gap_eV": 0.0, "states_at_fermi_level_per_eV_per_atom": 0.26, "unenhanced_sommerfeld_coefficient_mJ_per_K2_per_mol_of_atoms": 0.62, "density_g_per_cm3": 8.76, "volume_Å3_per_atom": 20.07, "magnetic_order": "none", "dimensions_of_bonding": 3, "is_polar": false, "nearest_neighbours_Å": {"Zr–Rh": 2.68, "Rh–In": 2.76}, "neighbours": {"Zr": "3 Rh (2 at 2.68 and 1 at 3.28 Å, the nearest two 85° apart), 10 In (4 at 3.19, 4 at 3.25 and 2 at 3.59 Å) and 2 Zr at 3.62 Å", "Rh": "3 Zr (2 at 2.68 and 1 at 3.28 Å) and 6 In (4 at 2.76 and 2 at 2.79 Å)", "In": "3 Rh (2 at 2.76 and 1 at 2.79 Å), 3 In (1 at 2.97 and 2 at 3.10 Å) and 4 Zr (2 at 3.19 and 2 at 3.25 Å)"}, "shortest_distances_of_other_pairs_Å": {"Rh–Rh": 3.62}, "lowest_mixture_of_other_formulas": [{"formula": "Zr3Rh2In3", "space_group": "P-62m", "share_of_atoms": 0.667, "formation_energy_eV_per_atom": -0.697, "structure_is_by_analogy": true}, {"formula": "RhIn3", "space_group": "P4_2/mnm", "share_of_atoms": 0.333, "formation_energy_eV_per_atom": -0.392, "structure_is_from": "the Materials Project"}], "energy_above_that_mixture_meV_per_atom": 76}, "structure": {"cell": {"a": 3.618, "b": 10.498, "c": 8.456}, "sites": [["Zr", "4c", 0, 0.0633, 0.25], ["Rh", "4c", 0, 0.7511, 0.25], ["In", "8f", 0, 0.3639, 0.0477]], "relaxed_in": "r²SCAN", "before_relaxation": {"source": "a calculated one from the Alexandria database", "space_group": "Cmcm", "cell": {"a": 3.596, "b": 10.668, "c": 8.528}, "sites": [["Zr", "4c", 0, 0.0612, 0.25], ["Rh", "4c", 0, 0.7506, 0.25], ["In", "8f", 0, 0.3649, 0.0468]]}}, "notes_on_the_results": {"notes": ["No lower state came from starting with parallel spins."]}, "run_times": {"relaxation_and_ground_state": ["The learned potential PET-MAD, first guess at the structure, which DFT may not use (8 atoms): 12 s on 4 vCPUs (AMD EPYC).", "r²SCAN single point, 5 runs (8 atoms): from 6 s (240 k-points, light settings) to 14 s (576 k-points) on 4 vCPUs (Intel Xeon), summing to 50 s.", "r²SCAN relaxation (8 atoms, 288 k-points, 6 steps): 11 s on 16 vCPUs (Intel Xeon).", "r²SCAN single point with band energies (8 atoms, 288 k-points, bands at 238 k-points): 9 s on 16 vCPUs (Intel Xeon).", "Together these used 9.5 vCPU-minutes."]}}